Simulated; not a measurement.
{"formula": "RbIn2NpCl6", "space_group": "R3", "property": "magnetic ground state among collinear orders", "method": {"name": "r²SCAN+rVV10", "program": "dft", "known_error": "On compounds of Ce, Yb and the actinides in our tests, it told rightly whether a magnet has a net moment or is an antiferromagnet in 29 of 41, and gave moments to 30 of 43 that have no magnetic order."}, "notes": ["The moments are spins alone, and a site's is that within a sphere whose radius is about 0.4 of its atom's shortest bond.", "The values with spin–orbit coupling rest on a further run, with no atom moved and the spins started along c. All the others leave it out. A small change in an actinide's spin doesn't show that the coupling matters little.", "A partly filled 5f shell has several states in r²SCAN, and a calculation can end in one that is up to 0.1 eV per atom above the lowest, with another gap and another ranking of the magnetic orders.", "The moments on neptunium are the spins alone, without the orbital moment, which opposes the spin and is usually as large or larger. The real moments on neptunium, and their order, may be quite different, or they may vanish.", "r²SCAN puts the filled 5f levels of neptunium too high and the empty ones too low, so the real gap may be much wider than r²SCAN's, as it was by 1.5 to 2 eV in our tests of three dioxides."], "caution": "Some of these results are doubtful; see the notes after them.", "values": {"magnetic_order": "ferromagnetic", "kind_of_order_is_decided_in_this_method": false, "net_moment_μB_per_formula_unit": 4.0, "magnetisation_T": 0.14, "site_moments_μB": {"Np": 3.67}, "with_spin_orbit": {"sizes_of_spin_moments_μB": {"Np": 3.54}, "net_spin_moment_μB_per_formula_unit": 3.88}, "without_it_on_the_same_k_points": {"sizes_of_spin_moments_μB": {"Np": 3.67}, "net_spin_moment_μB_per_formula_unit": 4.0}, "list_of_orders": [{"order": "parallel spins", "energy_meV_per_magnetic_atom": 0}, {"order": "spins opposed in all of the Np–Np pairs at 7.43 Å", "energy_meV_per_magnetic_atom": 0.1}, {"order": "spins opposed in 1/3 of the Np–Np pairs at 7.43 Å", "energy_meV_per_magnetic_atom": 0.4}, {"order": "spins opposed in 2/3 of the Np–Np pairs at 7.43 Å", "energy_meV_per_magnetic_atom": 0.8}]}, "structure": {"cell": {"a": 8.022, "c": 17.423}, "sites": [["Rb", "3a", 0, 0, 0], ["In", "3a", 0, 0, 0.2456], ["In", "3a", 0, 0, 0.7622], ["Np", "3a", 0, 0, 0.5308], ["Cl", "9b", 0.0754, 0.3355, 0.1258], ["Cl", "9b", 0.088, 0.68, 0.3067]], "relaxed_in": "r²SCAN+rVV10", "starting_structure": "a calculated one from the Alexandria database"}, "ground_state": {"method": "r²SCAN+rVV10", "program": "dft", "energy_above_hull_meV_per_atom": 87}, "notes_on_the_results": {"notes": ["By their coarse meshes of k-points, the list's energies can be several meV off.", "The crystal's relaxation moved far from the starting structure.", "The magnetic order is undecided, since the lowest states are too close to rank with confidence. One of them has opposed spins and no net moment, and the values are for another. The spins lie 7.4 Å or more apart and hardly couple, so they would be paramagnetic at all but the lowest temperatures.", "This is the lowest state found from eight collinear starts. The list's distances and energies, per Np, are from rougher runs with fewer k-points, on the structure relaxed from parallel spins. With the full k-points, and relaxed only where that promised a gain, the best other state lies 0.1 meV per Np higher."]}}